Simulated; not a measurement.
{"formula": "Sc4GeTe4", "space_group": "C2/m", "property": "surface energy and work function", "of": {"face": "(0 0 1)", "termination": "Te, with Sc at 0.99 Å beneath it as cut"}, "method": {"name": "r²SCAN+rVV10 on a slab", "program": "dft", "known_error": "In our r²SCAN tests, work functions were 0.2 eV too low on average and up to 0.7 (37 faces of 16 crystals), and five elements' mean surface energies within 21% of measurement; compounds' are untested."}, "notes": ["The surface stress is rough: in our test on one face of a metal, it went from 0.8 to 1.9 N/m with the mesh and the thickness.", "The cut breaks 7.2 Sc–Te (2.95 Å) bonds per nm², for the two new faces together.", "The slab is bare and stoichiometric. A learned potential (PET-OMat) chose its cut and starting positions, from which r²SCAN+rVV10 relaxed it. A reconstruction may have been missed, and no other thickness was tried.", "The values leave out spin–orbit coupling."], "values": {"surface_energy_J_per_m2": 0.43, "work_function_eV": 4.93, "tensile_surface_stress_averaged_over_directions_N_per_m": 0.2, "outer_atoms_move_out_from_slab_middle_A": {"Te": 0.05}}, "structure": {"cell": {"a": 13.596, "b": 4.059, "c": 10.013, "beta": 120.19}, "sites": [["Sc", "4i", 0.1911, 0, 0.2891], ["Sc", "4i", 0.4105, 0, 0.0923], ["Ge", "2a", 0, 0, 0], ["Te", "4i", 0.1949, 0, 0.799], ["Te", "4i", 0.3987, 0, 0.5968]], "relaxed_in": "r²SCAN+rVV10", "starting_structure": "a calculated one from the Alexandria database", "slab": {"atoms": 18, "thickness_A": 17.3, "surface_cell": {"a": 4.06, "b": 7.09, "gamma": 106.6}}}, "ground_state": {"method": "r²SCAN+rVV10", "program": "dft", "energy_above_hull_meV_per_atom": 3, "magnetic_order": "none"}, "notes_on_the_results": {"notes": ["The remaining notes are on the crystal's structure and ground state.", "Spin–orbit coupling takes the ground state's density of states at the Fermi level from 0.09 to 0.12 per eV per atom."]}, "run_times": {"this_property": ["The learned potential PET-OMat, first guess at the structure, which DFT may not use (9 atoms): 9 s on 4 vCPUs (Intel Xeon).", "The learned potential PET-OMat, screening and relaxations of candidate slabs, 3 runs (at most 112 atoms): from 37 s (1 face) to 2.3 min (18 faces) on 16 vCPUs, summing to 3.5 min.", "r²SCAN+rVV10 relaxation in a fixed cell, 4 runs (cell with vacuum): from 20 s (18 atoms, 81 k-points, 4 steps) to 1.7 min (36 atoms, 18 k-points, 5 steps) on 16 vCPUs (AMD EPYC), summing to 3.9 min.", "r²SCAN+rVV10 single point, 7 runs: from 28 s (18 atoms, 112 k-points, cell with vacuum) to 70 s (36 atoms, 42 k-points, cell with vacuum) on 16 vCPUs, summing to 5.2 min.", "r²SCAN+rVV10 single point with band energies (36 atoms, 42 k-points, bands at 15 k-points, cell with vacuum): 81 s on 16 vCPUs (AMD EPYC).", "Together these used 3.7 vCPU-hours.", "These runs were for 4 cuts of its faces together."]}}